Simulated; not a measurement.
{"formula": "Cu2CdGeSe2S2", "space_group": "C2", "property": "refractive index and optical absorption", "method": {"name": "r²SCAN by independent particles, moved to HSE06's gap, without excitons, local fields, phonons or spin–orbit coupling", "program": "dft", "known_error": "In our tests on 54 crystals with direct gaps over 1.2 eV, it missed the refractive index measured below the gap by 3% on average, while Abbe numbers were about a quarter too high, and absorption near the edge was often only half the measured."}, "notes": ["The onsets share the error of HSE06's gap. In our tests on 80 compounds of Cu or Ag, HSE06 missed the measured gap by 0.35 eV on average, and was usually too narrow.", "The remaining notes are on the crystal's structure and ground state.", "r²SCAN puts Cu's and Ag's filled d levels too high, so such a compound's gap is typically 0.6 to 1.1 eV too narrow, and can close."], "caution": "Some of these results are doubtful; see the notes after them.", "values": {"refractive_index_at_long_wavelengths": 2.87, "electronic_permittivity": 8.21, "refractive_index_at_589_nm": 3.19, "refractive_index_at_589_nm_by_polarisation": {"at 8° from c": 3.13, "along b": 3.15, "nearly perpendicular to the bc plane": 3.3}, "birefringence_at_long_wavelengths": 0.144, "birefringence_at_589_nm": 0.169, "abbe_number": null, "onset_of_direct_absorption_at_1_per_μm_eV": 1.24, "onset_above_band_gap_eV": 0.04, "onset_of_direct_absorption_at_10_per_μm_eV": 2.2, "direct_absorption_at_589_nm_per_μm": 8.7, "efficiency_of_an_ideal_solar_cell_0.5_μm_thick_by_direct_absorption_percent": 31.8}, "structure": {"cell": {"a": 12.092, "b": 5.626, "c": 5.64, "beta": 117.03}, "sites": [["Cu", "4c", 0.2504, 0, 0.2796], ["Cd", "2a", 0, 0.4958, 0], ["Ge", "2b", 0, 0.0153, 0.5], ["Se", "4c", 0.1381, 0.7777, 0.8662], ["S", "4c", 0.1313, 0.2345, 0.402]], "relaxed_in": "r²SCAN", "starting_structure": "a calculated one from the Open Quantum Materials Database"}, "ground_state": {"method": "r²SCAN", "program": "dft", "energy_above_hull_meV_per_atom": 12, "magnetic_order": "none"}, "notes_on_the_results": {"notes": ["Every transition is moved up by 0.76 eV, which makes the least direct gap 1.20 eV, as in HSE06. That is also its band gap.", "The transition across r²SCAN's least direct gap, at Γ, is allowed: its Kane energy 2|p|²/m is 2.8 eV, as a mean over polarisations. That is summed over the 2 transitions within about 0.03 eV of the lowest. Another strong transition lies only 0.06 eV higher, and isn't counted.", "The polarisations' onsets lie close together: their spread, from where one reaches 1 per μm to where all do, is 0.06 eV.", "Up to 8 eV, the mean ε₂, smoothed, has peaks of 6.1 at 2.7 eV, 9.6 at 5.1 eV and 8.7 at 6.4 eV.", "Light of 589 nm lies above the direct gap, so the index there is the real part of a complex one, which we haven't tested and which can change fast with the wavelength. The mean index rises by 0.0559 from 656 to 486 nm, for an Abbe number of 39.3, which doesn't count, since the crystal absorbs at or near those wavelengths.", "Sunlight (AM1.5G) offers 39.8 mA/cm² above the band gap of 1.20 eV, of which a film 500 nm thick on a mirror, with no reflection at its front, absorbs 38.0. With only the radiative loss of a perfect absorber with that gap, a film's efficiency would be 31.8%. That is as uncertain as the absorption near the edge.", "The shift exceeds the gap that it corrects, so the strength of the absorption near the edge is uncertain."]}, "run_times": {"this_property": ["HSE06 single point with band energies (8 atoms, 5×5×5 k-mesh, bands at 2 k-points): 95 s on 16 vCPUs (AMD EPYC).", "r²SCAN single point with independent-particle optics, 2 runs (8 atoms, 200 k-points): 19 s (1 k-point for the optics, 11 empty bands) and 7.0 min (33 empty bands) on 4 vCPUs (AMD EPYC).", "Together these used 55 vCPU-minutes."]}}